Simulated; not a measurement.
{"stack_from_the_bottom_up": "W(110) | 2 atomic planes of Ta(110) | W(110)", "subject": "The electrical resistance and the adhesion of a thin crystalline layer between two conductors, as at the floor of a via in a chip's wiring.", "series": ["Conductors on both sides of 2 atomic planes of Ta(110) (what changes is the conductor, and with it the match of the lattices)", "Films of Ta(110) between two crystals of W(110) (what changes is the film's thickness)"], "method": {"structure": "Plane-wave PAW r²SCAN in our DFT code, at 0 K, with a smooth cutoff centred on 450 eV and no spin–orbit coupling. The slab has 48 atoms and 29 Å², with vacuum beyond it and a dipole correction. Its crystals share one plane lattice, at which each bulk was relaxed along the normal. Each lead's outer planes keep that bulk's spacing, and the upper ones move as one block. The rest was relaxed with 26 k-points in the plane and 0.2 eV of Gaussian smearing, without spin.", "search": "The learned potentials PET-MAD-XS and PET-MAD proposed forms, in 360 relaxations and short anneals. Those varied each crystal's translation and twin, and the number of each lead's atoms at its face (by whole formula units), which come from or go to its bulk. 2 of 2 independent searches ended within 0.01 J/m² of PET-MAD's lowest. r²SCAN relaxed 1 form, and the lowest that kept both leads' crystals whole is given. The faces, their terminations and orientation, and the repeat were chosen, and not searched. The interfaces were kept sharp, so mixing and reaction weren't tried.", "resistance": "Landauer transmission at zero bias between two semi-infinite perfect crystals, from plane-wave PAW DFT in our DFT code, in r²SCAN, PBEsol, LAK (the meta-GGA of Lebeda, Aschebrock and Kümmel) and PBEsol+SOC (with spin–orbit coupling), all on one structure. The junction's potential comes from a slab of 88 atoms, with about 15 Å or more of each crystal, k-points that span 38 Å or more, a Gaussian smearing of 0.1 eV and no search for lower electronic states. Each crystal's potential comes from a bulk run of its own. The plane waves fade out smoothly around 330 eV in r²SCAN, 330 eV in PBEsol, 570 eV in LAK and 330 eV in PBEsol+SOC. The conductance per area, G, is averaged over the electrons' energies at 300 K, with the atoms at rest, and is summed over 164 inequivalent k-points in r²SCAN, on a fixed mesh of 18×18. With G₁ and G₂ the perfect crystals' ballistic conductances, the specific resistance is 1/G − (1/G₁ + 1/G₂)/2, a formula that takes the arriving electrons' directions to be randomised. 1 fΩ m² is 10⁻¹⁵ Ω m².", "adhesion": "The work of adhesion parts two materials. A bare lead is left with a perfect, pure face, for which any atoms come from or go to its bulk, and a film stays on its other side. The stack has the same layers from both ends, so only its upper side was parted. Each half keeps the stack's plane lattice, and was shaken and relaxed by r²SCAN, with no search for reconstructions. The energies are single points with 54 k-points and 0.15 eV of smearing, extrapolated to none, each with a search for lower electronic states, which tries other magnetic orders in r²SCAN only. PBEsol and RPBE use r²SCAN's structures, scaled evenly to their own mean volume of the two leads."}, "checks_and_errors": {"resistance": "This method missed its lab check. On sharp joins of 27 pairs of elemental metals, the main method differed from the resistances measured in cold, mostly sputtered multilayers by a factor of 1.8 on average, with 16 too high, and several off by over threefold. A magnet counted by a quarter of the sum of its two spins' resistances. Without the 4 pairs that mix most in those samples the mean factor was 1.6. Where two pairs' measurements differ by over 75%, it ordered them rightly 83% of the time. Through a layer of h-BN it was many orders of magnitude under the one measurement, whose transferred sheet may not have been in clean contact. We found no usable measurement for a conducting liner, a residue or a compound's join. As a second code, SIESTA with TBtrans repeated 88 of our smaller junctions in PBEsol, on the same structures and by the same formula. Of those, 53 had a liner or residue, and 81 were drawn at random. It gave no result on 2 more. It hadn't finished 2 more. Our DFT code's whole resistance differed from SIESTA's by a median 1.9%, and by at most 17%.", "adhesion": "Works of adhesion missed our lab check, on 12 similar pairs, nearly all with Cu. Clean cells at 0 K differed from the measurements, most of which were made hot, by 99% of their size on average (10 too high).", "our_tests_of_these_stacks": "In 12 stacks, longer leads with refined k-points moved the resistance by under 4%, but by 9% through graphene. In eight, denser k-points moved the work by under 1%. Relaxing 4 Å more of each lead moved the work by up to 3%, and the resistance by up to 4% in six joins and by 5, 9 and 21% through three crystalline films. In 11 such stacks drawn at random, a search of twice the effort from another seed found a form over 0.01 J/m² lower once, by 0.08 J/m². The match matters more: Mo(001) | TiN(001) | Mo(001) had about three times the resistance and twice the adhesion with Mo[100] along TiN[110], atom for atom, as with their cube axes aligned, at 8:9 cells.", "limits": "The film has no vacancies or grain boundaries, and its atoms are at rest, so it lacks a real film's own resistivity, and its resistance needn't rise with its thickness. A real liner is often amorphous, off its formula or oxidised. A small repeat has no widely spaced misfit dislocations, and fixes the crystals' orientation and strain."}, "layers_in_r²SCAN": {"lower W": {"crystal": "bcc", "surface_cells": 4, "principal_strains_in_the_plane_percent": [1.4, 1.4], "strain_along_the_normal_percent": -1.2}, "Ta": {"crystal": "bcc", "surface_cells": 4, "principal_strains_in_the_plane_percent": [-2.7, -2.7], "height_from_its_lowest_atom_to_its_highest_A": 2.41, "mean_and_largest_distance_of_an_atom_from_its_crystal's_site_A": [0.0, 0.0], "least_angle_between_its_closest_rows_and_those_of_the_crystal_below_deg": 0}, "upper W": {"crystal": "bcc", "surface_cells": 4, "principal_strains_in_the_plane_percent": [1.4, 1.4], "strain_along_the_normal_percent": -1.2, "least_angle_between_its_closest_rows_and_those_of_the_crystal_below_deg": 0}, "atoms_added_to_the_lower_and_the_upper_lead's_perfect_face": [0, 0]}, "resistance": {"by_method": {"r²SCAN": {"specific_resistance_fOhm_m2": 1.09, "conductance_per_fOhm_m2": 0.4261, "perfect_crystal's_ballistic_conductance_per_fOhm_m2": 0.798, "percent_of_channels_reflected": 46.6, "change_in_the_resistance_on_every_other_k_point_percent": 2.3}, "PBEsol": {"specific_resistance_fOhm_m2": 1.05, "conductance_per_fOhm_m2": 0.4573, "perfect_crystal's_ballistic_conductance_per_fOhm_m2": 0.877, "percent_of_channels_reflected": 47.8, "change_in_the_resistance_on_every_other_k_point_percent": 5.0}, "LAK": {"specific_resistance_fOhm_m2": 1.41, "conductance_per_fOhm_m2": 0.3471, "perfect_crystal's_ballistic_conductance_per_fOhm_m2": 0.679, "percent_of_channels_reflected": 48.9, "program's_estimate_of_the_k_sum's_error_in_the_conductance_percent": 0.5}, "PBEsol+SOC": {"specific_resistance_fOhm_m2": 1.35, "conductance_per_fOhm_m2": 0.3611, "perfect_crystal's_ballistic_conductance_per_fOhm_m2": 0.705, "percent_of_channels_reflected": 48.8, "change_in_the_resistance_on_every_other_k_point_percent": 5.7}}, "range_across_methods_as_percent_of_their_mean": 29.6, "what_it_adds_to_a_via_of_10_by_10_nm_in_r²SCAN_ohm": 10.9}, "adhesion": {"Ta | upper W": {"work_of_adhesion_J_m2": {"r²SCAN": 6.47, "PBEsol": 6.58, "RPBE": 5.68}, "work_functions_of_the_parted_faces_in_r²SCAN_eV": {"lower half": 5.01, "upper half": 4.75}}}, "with_copper_for_comparison": {"Cu(111) | 2 atomic planes of Ta(110) | Cu(111)": {"specific_resistance_fOhm_m2": {"r²SCAN": 1.63, "PBEsol": 1.44, "LAK": 1.9}, "work_of_adhesion_J_m2": {"r²SCAN": 3.52, "PBEsol": 3.63, "RPBE": 2.79}}}, "bonds_and_charges_in_r²SCAN": {"lower W | Ta": {"spacing_of_the_two_first_layers_A": 2.28, "their_ranges_of_heights_A": [0.0, 0.0], "pairs_of_the_two_materials": {"W-Ta": {"shortest_A": 2.79, "within_3.48_A": {"per_nm2": 54.8, "mean_A": 3.01}}}, "atoms_at_the_interface": {"lower W": {"W": {"atoms": 4, "mean_bader_charge_e": -0.23}}, "Ta": {"Ta": {"atoms": 4, "mean_bader_charge_e": 0.23}}}}, "Ta | upper W": {"spacing_of_the_two_first_layers_A": 2.28, "their_ranges_of_heights_A": [0.0, 0.0], "pairs_of_the_two_materials": {"Ta-W": {"shortest_A": 2.79, "within_3.48_A": {"per_nm2": 54.8, "mean_A": 3.01}}}, "atoms_at_the_interface": {"Ta": {"Ta": {"atoms": 4, "mean_bader_charge_e": 0.23}}, "upper W": {"W": {"atoms": 4, "mean_bader_charge_e": -0.23}}}}, "the leads' deeper relaxed planes": {"lower W": {"W": {"atoms": 8, "mean_bader_charge_e": 0.0}}, "upper W": {"W": {"atoms": 8, "mean_bader_charge_e": 0.0}}}, "net_bader_charge_e_per_nm2": {"lower W": -3.1, "Ta": 6.3, "upper W": -3.1}}, "structure": {"about": "The relaxed slab. Its first 8 atoms and its next 8 are perfect crystal, which the lower and the upper lead continue.", "cell_A": [[5.5673, 0.0, 0.0], [-1.8558, 5.2489, 0.0], [0.0, 0.0, 38.0]], "atoms_A": [["W", 0.0, 0.0, 8.715], ["W", -0.928, 2.624, 8.715], ["W", 2.784, 0.0, 8.715], ["W", 1.856, 2.624, 8.715], ["W", 0.928, 1.312, 6.5], ["W", 0.0, 3.937, 6.5], ["W", 3.712, 1.312, 6.5], ["W", 2.784, 3.937, 6.5], ["W", 0.928, 1.312, 28.934], ["W", 0.0, 3.937, 28.934], ["W", 3.712, 1.312, 28.934], ["W", 2.784, 3.937, 28.934], ["W", 0.0, 0.0, 31.149], ["W", -0.928, 2.624, 31.149], ["W", 2.784, 0.0, 31.149], ["W", 1.856, 2.624, 31.149], ["W", 0.928, 1.312, 15.338], ["W", 0.0, 3.937, 15.338], ["W", 3.712, 1.312, 15.338], ["W", 2.784, 3.937, 15.338], ["W", 1.856, 2.624, 13.141], ["W", 2.784, 0.0, 13.141], ["W", -0.928, 2.624, 13.141], ["W", 0.0, 0.0, 13.141], ["W", 2.784, 3.937, 10.934], ["W", 3.711, 1.312, 10.934], ["W", 0.0, 3.937, 10.934], ["W", 0.928, 1.312, 10.934], ["Ta", -0.928, 2.624, 17.62], ["Ta", 0.0, 0.0, 17.62], ["Ta", 1.856, 2.624, 17.62], ["Ta", 2.784, 0.0, 17.62], ["Ta", 0.0, 3.937, 20.029], ["Ta", 0.928, 1.312, 20.029], ["Ta", 2.784, 3.937, 20.029], ["Ta", 3.711, 1.312, 20.029], ["W", 0.0, 0.0, 22.311], ["W", -0.928, 2.624, 22.311], ["W", 2.784, 0.0, 22.311], ["W", 1.856, 2.624, 22.311], ["W", 2.784, 3.937, 24.508], ["W", 3.712, 1.312, 24.508], ["W", 0.0, 3.937, 24.508], ["W", 0.928, 1.312, 24.508], ["W", 1.856, 2.624, 26.715], ["W", 2.783, 0.0, 26.715], ["W", -0.928, 2.625, 26.715], ["W", 0.0, 0.0, 26.715]]}, "run_times": ["r²SCAN relaxation of a bulk crystal, in our DFT code, 2 runs (1 atoms): 5 s each on 8 vCPUs (AMD EPYC).", "r²SCAN relaxation of the bulk crystals on their common plane lattice, in our DFT code (1 atoms): 41 s on 16 vCPUs (Intel Xeon Platinum 8488C).", "search for the stack's forms with the learned potentials PET-MAD-XS and PET-MAD, 2 runs (48 atoms): 162 to 233 s each on 16 vCPUs (AMD EPYC).", "r²SCAN relaxation of the stack, in our DFT code (48 atoms): 413 s on 16 vCPUs (Intel Xeon 6975P-C).", "r²SCAN single point, in our DFT code, 3 runs (20 to 48 atoms): 164 to 1,293 s each on 16 vCPUs (AMD EPYC 9755, AMD EPYC 9R45, Intel Xeon).", "r²SCAN relaxation of one of the parted halves, in our DFT code, 2 runs (20 to 28 atoms): 49 to 88 s each on 16 vCPUs (AMD EPYC 9755, Intel Xeon).", "PBEsol relaxation of a bulk crystal, in our DFT code (1 atoms): 4 s on 8 vCPUs (AMD EPYC).", "PBEsol single point, in our DFT code, 3 runs (20 to 48 atoms): 160 to 417 s each on 16 vCPUs (Intel Xeon, Intel Xeon 6975P-C).", "RPBE relaxation of a bulk crystal, in our DFT code (1 atoms): 5 s on 8 vCPUs (AMD EPYC).", "RPBE single point, in our DFT code, 3 runs (20 to 48 atoms): 160 to 600 s each on 16 vCPUs (AMD EPYC, AMD EPYC 9755, Intel Xeon 6975P-C).", "r²SCAN transmission in our DFT code (88 atoms): 39 s on one H100.", "PBEsol transmission in our DFT code (88 atoms): 37 s on one H100.", "LAK transmission in our DFT code, 2 runs (88 atoms): 63 to 241 s each on one H100.", "PBEsol+SOC transmission in our DFT code (88 atoms): 135 s on one H100."]}